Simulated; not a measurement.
{"formula": "Pd2ScF8", "space_group": "C2/m", "property": "magnetic moments under pressure", "method": {"name": "r²SCAN, from cells of slightly less and more volume with the shape and atoms relaxed, at 0 K", "program": "dft", "known_error": "In our tests of r²SCAN on three strongly magnetic metals, the net moment's fall with pressure was within 12% of the measured one in two of them, but three times too small in YFe₂, and in 29 crystals whose d ln m/d ln V was 1 or more, another meta-GGA found no magnetic order in half, and typically differed by a factor of two in the rest."}, "notes": ["The remaining notes are on the crystal's structure and ground state.", "Without a U, r²SCAN can turn an insulating oxide or halide with moments into a metal.", "r²SCAN can give a metal moments that are too large, or that the real one lacks, and can choose the wrong order."], "structure": {"cell": {"a": 9.032, "b": 6.772, "c": 4.881, "beta": 98.42}, "sites": [["Pd", "4i", 0.3772, 0, 0.7456], ["Sc", "2a", 0, 0, 0], ["F", "4i", 0.1588, 0, 0.7525], ["F", "4i", 0.4082, 0, 0.2576], ["F", "8j", 0.118, 0.2083, 0.2397]], "relaxed_in": "r²SCAN", "starting_structure": "a calculated one from the Alexandria database"}, "values": {"log_moment_slope_with_log_volume": 0.25, "hydrostatic_bulk_modulus_GPa": 40.5}, "ground_state": {"method": "r²SCAN", "program": "dft", "energy_above_hull_meV_per_atom": 80, "magnetic_order": "antiferromagnetic"}, "notes_on_the_results": {"notes": ["With 2% less and more volume (steps of 0.02 in ln V), and the shape and atoms relaxed, in the same magnetic order, the pressure changes by +0.87 and −0.75 GPa, which is a bulk modulus of 40.5 GPa. Each 1% of volume changes a by 0.38%, b by 0.10% and c by 0.37%, and the angles too.", "The integral of the spin density's size, which is 0.09 μB per atom, changes by −0.51% when squeezed and by +0.48% when stretched, so d ln m/d ln V is 0.25.", "The remaining notes are on the crystal's structure and ground state.", "The ground state's Fermi level lies about 0.5 eV below a gap of about 0.3 eV, with 2 holes between them for every 22 atoms."]}, "run_times": {"this_property": ["r²SCAN relaxation in a fixed cell, 11 runs (22 atoms, 320 k-points, spin-polarised): from 83 s (1 step) to 3.1 min (5 steps) on 16 vCPUs (AMD EPYC), summing to 25 min."]}}